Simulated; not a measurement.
{"material": "amorphous Ge₃₅Se₄₈Te₁₇", "nominal_atomic_percent": {"Ge": 35.0, "Se": 48.0, "Te": 17.0}, "how_its_cells_were_made": "A learned potential (a NEP) cooled 6 melts of about 100 atoms (starting temperature 1200 K) at 0.7 K/ps, under 0.3 GPa, and another, PET-MAD, annealed them. VASP, in r²SCAN+rVV10 without spin, then relaxed each glass's atoms and volume at 0 K. The melts were cooled under a load, which was chosen to bring six trial glasses near their measured densities. So fast a quench leaves more disorder than a real glass has, and the composition may really crystallise or unmix.", "cells": 6, "density": {"method": "The volume that VASP's r²SCAN+rVV10 gave after the learned potential's quench.", "known_error": "It was about 4% under the measured density in 32 chalcogenide glasses and films.", "g_per_cm3": 4.6}, "thermal_conductivity": {"method": "Calculated by the harmonic theory of Allen and Feldman, in r²SCAN+rVV10 without spin, by our plane-wave PAW DFT code. That relaxed each cell's atoms again at its volume, to 0.003 eV/Å, and found its force constants by perturbation theory, at 300 eV and Γ. They were interpolated to 4×4×4 wavevectors, with the long-ranged forces of the Born charges. A mode's diffusivity sums its couplings to the others by the heat flux, and we gave that sum's delta function a Gaussian's standard deviation of 0.37 to 0.38 meV, which is four spacings of the lower half of the modes. The modes have Bose–Einstein statistics, and the structure is frozen at every temperature. Anharmonicity, the long free paths of sound waves, any electrons' heat and a film's interfaces are left out.", "known_error": "It usually reads low, and it failed its check on changes. For about 35 chalcogenide glasses and films at room temperature, it gave a median of about 0.75 of the measured value, and 0.6 to 1.15 for eight in ten. Most bulk selenides read about 0.7, as did Ge₂Sb₂Te₅, the best-measured film, while one laboratory's films and two Te-rich glasses mostly read high. It followed the changes among bulk Ge–Ga–Se glasses, but among like tellurides it did worse than assuming none. Other temperatures are unchecked, and many such glasses soften or crystallise below 600 K.", "numerical_tests": "In tests on about ten chalcogenide cells, another k-point moved the value at 300 K by up to 4%, and the recommended 500 eV by about 1% at most. Leaving out the Born charges' forces lowered it by 2 to 6%. VASP's force constants, with our own sum, gave 7% more in one cell. Twice the atoms moved GeSe₂'s by −1 ± 3%.", "cautions": ["Some of these results are doubtful; see the notes after them."], "at_300_k_w_per_m_k": 0.152, "its_standard_error_over_the_cells": 0.003, "by_cell_at_300_k_w_per_m_k": {"1": 0.156, "2": 0.148, "3": 0.151, "4": 0.163, "5": 0.155, "6": 0.142}, "thermal_diffusivity_at_300_k_mm2_per_s": 0.119, "by_temperature_w_per_m_k": {"100 K": 0.137, "150 K": 0.146, "200 K": 0.15, "250 K": 0.151, "300 K": 0.152, "400 K": 0.154, "500 K": 0.154, "600 K": 0.154}, "notes_on_the_results": {"cautions": ["In cell 2, some interpolated modes away from Γ are imaginary, and are left out."]}}, "minimum_thermal_conductivity": {"method": "Cahill and Pohl's formula, for comparison, with the speeds of sound from Voigt's averages of VASP's r²SCAN+rVV10 elastic constants. For those a learned potential proposed how the ions follow a strain.", "known_error": "It reads high. For about 35 chalcogenides, the value at 300 K was a median 1.3 times the measured one, and 1.1 to 2.1 for eight in ten. Such cells' Young's moduli average about 14% under the measured ones, so the speeds are probably a little low.", "longitudinal_and_transverse_speeds_km_per_s": [2.37, 1.3], "at_300_k_w_per_m_k": 0.28, "at_high_temperature_w_per_m_k": 0.28}, "thermodynamics": {"method": "Our harmonic sums over the same r²SCAN+rVV10 modes of our DFT code, at constant volume.", "known_error": "They weren't checked against measurements. They leave out anharmonicity, expansion, the glass transition and the configurational entropy.", "heat_capacity_j_per_g_k": {"100 K": 0.205, "150 K": 0.244, "200 K": 0.263, "250 K": 0.273, "300 K": 0.279, "400 K": 0.285, "500 K": 0.288, "600 K": 0.29}, "vibrational_entropy_at_300_k_j_per_k_and_mole_of_atoms": 41.5, "zero_point_energy_mev_per_atom": 26.3}, "vibrations": {"method": "Our sums over the same harmonic r²SCAN+rVV10 modes and Allen–Feldman diffusivities of our DFT code, with the cells pooled. A participation ratio is 1 where all atoms share a mode's energy equally.", "known_error": "They weren't checked against measurements. In four cells of various glasses, VASP's wavenumbers agreed within about 5 cm⁻¹ (root mean square). So small a cell describes the lowest band poorly, and overstates a localised mode's participation ratio.", "columns": ["per cent of the modes", "their mean diffusivity in mm²/s", "per cent of the conductivity at 300 K", "their mean participation ratio at Γ", "per cent of the infrared intensity at Γ, by the Born charges of every cell"], "by_wavenumber_per_cm": {"0 to 20": [2.3, 0.493, 10.2, 0.28, 0.4], "20 to 40": [8.3, 0.303, 22.1, 0.43, 1.2], "40 to 60": [11.0, 0.218, 21.2, 0.43, 2.0], "60 to 80": [12.2, 0.172, 18.4, 0.47, 2.9], "80 to 100": [10.9, 0.12, 11.5, 0.43, 3.7], "100 to 120": [7.0, 0.089, 5.3, 0.37, 3.7], "120 to 140": [4.7, 0.055, 2.2, 0.24, 4.4], "140 to 160": [3.6, 0.029, 0.9, 0.16, 4.3], "160 to 180": [4.6, 0.021, 0.8, 0.13, 5.2], "180 to 200": [5.5, 0.023, 1.1, 0.13, 6.8], "200 to 220": [4.1, 0.016, 0.6, 0.1, 7.3], "220 to 240": [5.3, 0.025, 1.0, 0.12, 15.2], "240 to 260": [5.8, 0.039, 1.8, 0.16, 18.5], "260 to 280": [5.5, 0.036, 1.5, 0.16, 11.2], "280 to 300": [5.9, 0.026, 1.1, 0.14, 7.9], "300 to 320": [2.9, 0.017, 0.4, 0.09, 4.8], "320 to 340": [0.3, 0.007, 0.0, 0.06, 0.5]}}, "dielectric_response": {"method": "Perturbation theory in r²SCAN+rVV10 by our DFT code, on one shifted k-point, with the ions' part from the harmonic modes at Γ. One soft mode can dominate that part in a cell, so these are medians over every cell.", "known_error": "These weren't checked against measurements, and defect levels in a quenched cell's gap can inflate them. In 99 chalcogenide cells the electronic constant was a median 6% above that of a method in VASP, and the static one 9%. In cells 1, 3, 4, 5 and 6, the program warned that the k-points may be too few for this response.", "electronic_dielectric_constant": 8.86, "static_dielectric_constant": 14.7, "mean_born_charges_e": {"Ge": 2.34, "Se": -1.47, "Te": -0.65}}, "run_times": ["r²SCAN+rVV10 relaxation, perturbation theory with a field and Allen–Feldman sums in our DFT code, 6 runs (100 atoms): 960 to 1,267 s each on 16 vCPUs (AMD EPYC)."]}